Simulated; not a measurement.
{"formula": "Be2(BO3)(OH)", "space_group": "Pbca", "property": "lattice thermal conductivity", "of": {"temperature_K": 300}, "method": {"name": "the phonons' Boltzmann equation with three-phonon, four-phonon and isotope scattering, and wave-like tunnelling between branches, on forces from r²SCAN", "program": "The DFT code, phono3py 4.13 and FourPhonon 1.3, with our own scripts for the force constants", "known_error": "Our test against measurement left out runs that failed such a check."}, "notes": ["An element's sites are numbered in the order in which the structure lists them.", "Wavevectors q are in the reciprocal axes of the conventional cell.", "The remaining notes are on the crystal's structure and ground state.", "The gap in r²SCAN is typically 20 to 30% too narrow, by our tests."], "caution": "Some of these results are doubtful; see the notes after them.", "structure": {"cell": {"a": 4.426, "b": 9.762, "c": 12.139}, "sites": [["Be", "8c", 0.2227, 0.2365, 0.068], ["Be", "8c", 0.24, 0.0015, 0.1889], ["H", "8c", 0.0396, 0.186, 0.7237], ["B", "8c", 0.2267, 0.1057, 0.3933], ["O", "8c", 0.0825, 0.6, 0.1026], ["O", "8c", 0.1173, 0.687, 0.4658], ["O", "8c", 0.1187, 0.5368, 0.3125], ["O", "8c", 0.2051, 0.1618, 0.6746]], "relaxed_in": "r²SCAN", "starting_structure": "a calculated one from the Materials Project"}, "values": {"conductivity_W_per_m_K": null}, "ground_state": {"method": "r²SCAN", "program": "dft", "energy_above_hull_meV_per_atom": 0, "magnetic_order": "none"}, "notes_on_the_results": {"notes": ["The conductivity isn't settled, since the mesh of phonons is too coarse for it.", "The solution itself came to 15.6 W/(m K), as a mean over directions. That and the figures below may be far off, and count as no values. The force constants were fitted to the forces in 36 randomly displaced supercells, with Born charges found by perturbation theory with r²SCAN.", "By direction, the solution came to 23.2 W/(m K) along a, 11.0 along b and 12.5 along c.", "The heat capacity is 2.44 MJ/(m³ K). In displacements as large as classical thermal motion's, the cubic forces are 13% of the harmonic ones. The strongest bonds set that figure, which says little of a loosely held atom. Over all the modes, most of which carry little heat, the phonons' widths are on average 1.1% of their frequencies. Four-phonon collisions make 9% of the scattering of those that carry the heat.", "Half of the heat is carried by phonons below 91 cm⁻¹, and nine tenths below 282, in a spectrum that reaches 3600 and whose widest gap runs from 1447 to 3510. Half is carried by free paths of over 76 nm, in modes that hold 0.85% of the heat capacity. Half is carried by phonons that are faster than 4.6 km/s, and half by those that live longer than 15 ps. These medians follow whichever modes still carry the heat, so more scattering can raise them. Those figures are of the mean over directions. In the worst one, half of the heat is carried by modes that hold 0.20% of the heat capacity, and the carriers' velocities have a median component that way of 3.4 km/s, and their lifetimes a median of 24 ps. In the best, those are 0.67%, 4.2 km/s and 10 ps.", "By frequency, in steps of 50 cm⁻¹ from zero, the shares of the heat are 3, 49, 22, 7, 5, 4, 2 and 2%, with 5% above 400. By branch, counted from the lowest at each wavevector, the first 6 carry 26, 25, 5, 4, 2 and 2%, and the other 186 together 35%.", "These are the 8 modes with the largest shares of the heat on this mesh of 63 wavevectors, each with its number of equivalent wavevectors, its frequency, speed and lifetime, and their joint share: branch 2 at q = (0, 0, 1/3), ×2, 57 cm⁻¹, 6.2 km/s, 46 ps, 4.9%; branch 2 at q = (0, 1/3, 0), ×2, 61 cm⁻¹, 5.2 km/s, 48 ps, 4.7%; branch 1 at q = (1/7, 0, 1/3), ×4, 71 cm⁻¹, 5.2 km/s, 31 ps, 4.5%; branch 1 at q = (1/7, 0, 0), ×2, 53 cm⁻¹, 5.5 km/s, 43 ps, 4.3%; branch 1 at q = (1/7, 1/3, 1/3), ×8, 80 cm⁻¹, 4.8 km/s, 17 ps, 4.0%; branch 1 at q = (0, 0, 1/3), ×2, 49 cm⁻¹, 4.8 km/s, 51 ps, 3.2%; branch 2 at q = (0, 1/3, 1/3), ×4, 74 cm⁻¹, 4.7 km/s, 26 ps, 3.2%; branch 2 at q = (1/7, 0, 0), ×2, 64 cm⁻¹, 5.4 km/s, 33 ps, 3.2%. The modes nearest Γ also stand for the longer waves that the mesh misses, so their shares, and those of the lowest frequencies, depend on the mesh.", "It would be 11% higher without four-phonon scattering, 2% higher with one isotope of each element, and 1% lower by relaxation times, which treat every collision as resisting the flow. Tunnelling between modes gives 5% of it, or 0.79 W/(m K), which is left out of the shares of the heat above. Our own correction for the longest sound waves, which phono3py's mesh samples poorly, gives 20% of the conductivity. In grains of 100 nm, whose walls scatter every phonon, it is 9.03 W/(m K), or 58% as much. That includes 0.80 W/(m K) of tunnelling, which was calculated again with the walls' scattering added to the modes' widths. Of the heat in those grains, tunnelling aside, half is carried below 137 cm⁻¹ and nine tenths below 370, and the lowest three branches carry 36%. With tunnelling, the conductivity within such a grain is 14.5 W/(m K) along a, 5.68 along b and 6.93 along c. Tunnelling isn't calculated again for the mean values without four-phonon scattering and with one isotope of each element, but is held at 0.79 W/(m K).", "By the fitted force constants, the lowest optical mode at Γ is 88 cm⁻¹, moving the atoms mostly along a, with 72% of its kinetic energy on O (28% on O2 and 20% on O1), 15% on Be and 12% on B; and the lowest mode of the waves that double the cell, at q = (0, 0, 1/2), is 66 cm⁻¹, with 69% of its kinetic energy on O (21% on O3 and 19% on O1), 19% on Be (11% on Be2) and 11% on B. A mode can be low because its atoms are heavy, so these shares needn't show which atom is held most loosely.", "The crystal is taken as perfectly ordered, and any mixing of its elements on one kind of site, as in a solid solution, would usually lower the conductivity, and greatly if their masses differ widely. Hydrogen's zero-point motion is large, and its effect on the force constants is left out. In our test, r²SCAN gave LiH 1.5 times its measured conductivity, and NaH 3 times a pressed pellet's.", "A separate calculation of its harmonic spectrum, by frozen waves, found no imaginary mode at its own wavevectors."]}, "run_times": {"this_property": ["Drawing of randomly displaced supercells: 8 s on 4 vCPUs (Intel Xeon).", "r²SCAN single point, 40 runs: from 8 s (192 atoms, 3 k-points) to 58 s (320 atoms, 4 k-points) on 16 vCPUs, summing to 13 min.", "r²SCAN DFPT permittivity and Born charges with their ground state (64 atoms, 20 k-points, further k-points of its own for the field's response): 31 s on 16 vCPUs (AMD EPYC).", "phono3py and FourPhonon, phonon Boltzmann transport with three-phonon scattering and randomly sampled four-phonon processes, after a fit of force constants to given forces (64 atoms, 63 three-phonon q-points): 15 min on 16 vCPUs (Intel Xeon).", "Together these used 7.5 vCPU-hours."]}}